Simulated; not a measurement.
{"formula": "BaYPdS3", "space_group": "Cmcm", "property": "Bader charges", "method": {"name": "r²SCAN, with Bader's analysis of the density", "program": "our DFT code", "known_error": "In our tests on over 100 crystals, our DFT code's and VASP's mean charges of an element differed by 0.01 e in the median, and by about 0.3 e at most, in perchlorates, where our DFT code's match a calculation with all the electrons."}, "notes": ["Sites are numbered by element in the order of the structure's list, and are given only where an element's atoms differ by 0.05 e or more.", "A Bader charge is not an oxidation state: in a salt it's usually smaller, and in an alloy it also counts how the atoms share the space.", "Our own script averages the atoms' charges, and gives any maximum of the density on a bond between two like atoms of a non-metal or metalloid to those atoms.", "Electrons between the atoms, as in an electride, count as an atom's unless the density has a maximum there."], "structure": {"cell": {"a": 3.982, "b": 13.835, "c": 10.255}, "sites": [["Ba", "4c", 0, 0.2518, 0.25], ["Y", "4a", 0, 0, 0], ["Pd", "4c", 0, 0.5226, 0.25], ["S", "4c", 0, 0.9269, 0.25], ["S", "8f", 0, 0.366, 0.559]], "relaxed_in": "r²SCAN", "starting_structure": "a calculated one from the Open Quantum Materials Database"}, "values": {"mean_charges_e": {"Ba": 1.48, "Y": 1.99, "Pd": 0.03, "S": -1.16}, "charges_of_unlike_sites_e": {"S1": -1.04, "S2": -1.23}, "mean_basin_volumes_Å3": {"Ba": 25.8, "Y": 14.2, "Pd": 19.0, "S": 27.4}}, "ground_state": {"method": "r²SCAN", "program": "our DFT code", "energy_above_hull_meV_per_atom": 90, "magnetic_order": "none"}, "run_times": {"this_property": ["Our DFT code, r²SCAN single point with Bader charges (12 atoms, 320 k-points): 13 s on 16 vCPUs (AMD EPYC)."]}}